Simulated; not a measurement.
{"material": "amorphous Ta₀.₆Si₀.₄O₁.₆₇N₀.₄₂ on GaN", "family": "amorphous insulators on GaN and silicon carbide", "design": {"channel": "GaN", "host": "Ta", "guest": "Si", "share": 0.4, "nitrogen": 0.2}, "what": "one periodic stack of amorphous Ta₀.₆Si₀.₄O₁.₆₇N₀.₄₂ and GaN(0001), with two interfaces", "formula": "Ga120Ta21H18N137O64Si14", "method": "Quenched from the melt with the learned potential PET-MAD, and partly relaxed in r²SCAN with the channel's inner planes held. The barriers use this stack's line-up, HSE06 edges for the channel, and dielectric-dependent PBE0 edges for the vibrating glass. The channel is two mirrored halves, whose backs are capped with hydrogen and face each other across a gap.", "check_against_measurements": {"summary": "Barriers for holes were compared with 18 photoemission values from three groups, mostly of simple oxides on GaN. A change of insulator within one group's values was 0.63 eV off, against 1.03 eV for predicting no change, but among the metal oxides alone it was hardly better than predicting no change. Barriers for electrons failed the same check (1.6 eV off, no better than no change), and oxynitrides, the interface's own dipole and the other properties are unchecked.", "properties": {"barrier for holes": {"bar": "missed, with an error in a change of 0.63 eV, where 0.5 was allowed and predicting no change gives 1.03", "least_change_taken_as_resolved": "0.65 eV"}}, "failed": {"barrier for electrons": "an error in a change of 1.63 eV, against a bar of 0.50 and 1.60 for predicting no change"}}, "caveats": ["The hybrid's gaps of these glasses can miss those of real films by about 2 eV either way. Silica's is 9.9 eV against a measured 8.9 (Afanas'ev and Stesmans, 2000), and MgO's barriers on GaN are 2.3 eV for holes and 0.1 for electrons, against a measured 1.2 and 2.8 (Supardan and colleagues, 2019)."], "caution": "Some of these results are doubtful; see the notes after them.", "against_photoemission": "This very pair wasn't compared. In the check's Ta₂O₅ on GaN, the insulator's conduction edge over the channel's valence edge is 0.78 eV above one group's measured value, and the barrier for holes is 0.44 eV above one group's measured value. Nitrogen moves the valence edge, and this design may miss by another amount.", "quench_ps": 13.8, "barriers_ev": {"electrons": 1.141, "holes": 0.621}, "r2scan_gap_at_one_k_point_ev": 1.671, "largest_force_left_ev_angstrom": 0.059, "structure_from_learned_potential": {"lattice_angstrom": [[9.567, 5.524, 0.0], [-9.567, 5.524, 0.0], [0.0, 0.0, 45.897]], "sites_fractional": [["Ga", 0.995, 0.5014, 0.6127], ["Ga", 0.1616, 0.8367, 0.6105], ["Ga", 0.9982, 0.0037, 0.6109], ["Ga", 0.1506, 0.3302, 0.6121], ["Ga", 0.3302, 0.667, 0.6122], ["Ga", 0.3308, 0.1779, 0.613], ["Ga", 0.498, 0.5091, 0.6106], ["Ga", 0.6681, 0.8392, 0.6132], ["Ga", 0.4968, 0.0048, 0.6109], ["Ga", 0.6612, 0.3372, 0.6084], ["Ga", 0.8289, 0.6681, 0.6081], ["Ga", 0.8211, 0.1691, 0.6125], ["N", 0.1646, 0.6687, 0.5985], ["N", 0.3281, 0.0068, 0.5988], ["N", 0.1625, 0.1705, 0.5975], ["N", 0.3224, 0.4976, 0.5984], ["N", 0.4966, 0.8339, 0.5989], ["N", 0.4938, 0.3412, 0.5968], ["N", 0.6657, 0.674, 0.5963], ["N", 0.8327, 0.0069, 0.5979], ["N", 0.6595, 0.1681, 0.595], ["N", 0.8325, 0.5029, 0.5968], ["N", 0.997, 0.8365, 0.5961], ["N", 0.9907, 0.3351, 0.597], ["Ga", 0.1663, 0.6662, 0.5553], ["Ga", 0.3331, 0.0017, 0.5554], ["Ga", 0.1663, 0.1673, 0.5551], ["Ga", 0.3312, 0.4991, 0.5553], ["Ga", 0.5001, 0.8334, 0.5556], ["Ga", 0.4985, 0.334, 0.5546], ["Ga", 0.6664, 0.6681, 0.5543], ["Ga", 0.8333, 0.0013, 0.5554], ["Ga", 0.6667, 0.1665, 0.554], ["Ga", 0.8341, 0.5, 0.5544], ["Ga", 0.0, 0.8343, 0.5542], ["Ga", 0.9984, 0.3331, 0.5551], ["N", 0.0, 0.5, 0.5408], ["N", 0.1667, 0.8333, 0.5408], ["N", 0.0, 0.0, 0.5408], ["N", 0.1667, 0.3333, 0.5408], ["N", 0.3333, 0.6667, 0.5408], ["N", 0.3333, 0.1667, 0.5408], ["N", 0.5, 0.5, 0.5408], ["N", 0.6667, 0.8333, 0.5408], ["N", 0.5, 0.0, 0.5408], ["N", 0.6667, 0.3333, 0.5408], ["N", 0.8333, 0.6667, 0.5408], ["N", 0.8333, 0.1667, 0.5408], ["Ga", 0.0, 0.5, 0.4981], ["Ga", 0.1667, 0.8333, 0.4981], ["Ga", 0.0, 0.0, 0.4981], ["Ga", 0.1667, 0.3333, 0.4981], ["Ga", 0.3333, 0.6667, 0.4981], ["Ga", 0.3333, 0.1667, 0.4981], ["Ga", 0.5, 0.5, 0.4981], ["Ga", 0.6667, 0.8333, 0.4981], ["Ga", 0.5, 0.0, 0.4981], ["Ga", 0.6667, 0.3333, 0.4981], ["Ga", 0.8333, 0.6667, 0.4981], ["Ga", 0.8333, 0.1667, 0.4981], ["N", 0.1667, 0.6667, 0.4842], ["N", 0.3333, 1.0, 0.4842], ["N", 0.1667, 0.1667, 0.4842], ["N", 0.3333, 0.5, 0.4842], ["N", 0.5, 0.8333, 0.4842], ["N", 0.5, 0.3333, 0.4842], ["N", 0.6667, 0.6667, 0.4842], ["N", 0.8333, 1.0, 0.4842], ["N", 0.6667, 0.1667, 0.4842], ["N", 0.8333, 0.5, 0.4842], ["N", 0.0, 0.8333, 0.4842], ["N", 1.0, 0.3333, 0.4842], ["Ga", 0.1667, 0.6667, 0.4416], ["Ga", 0.3333, 1.0, 0.4416], ["Ga", 0.1667, 0.1667, 0.4416], ["Ga", 0.3333, 0.5, 0.4416], ["Ga", 0.5, 0.8333, 0.4416], ["Ga", 0.5, 0.3333, 0.4416], ["Ga", 0.6667, 0.6667, 0.4416], ["Ga", 0.8333, 1.0, 0.4416], ["Ga", 0.6667, 0.1667, 0.4416], ["Ga", 0.8333, 0.5, 0.4416], ["Ga", 0.0, 0.8333, 0.4416], ["Ga", 1.0, 0.3333, 0.4416], ["N", 0.0, 0.5, 0.4276], ["N", 0.1667, 0.8333, 0.4276], ["N", 0.0, 0.0, 0.4276], ["N", 0.1667, 0.3333, 0.4276], ["N", 0.3333, 0.6667, 0.4276], ["N", 0.3333, 0.1667, 0.4276], ["N", 0.5, 0.5, 0.4276], ["N", 0.6667, 0.8333, 0.4276], ["N", 0.5, 0.0, 0.4276], ["N", 0.6667, 0.3333, 0.4276], ["N", 0.8333, 0.6667, 0.4276], ["N", 0.8333, 0.1667, 0.4276], ["Ga", 0.0, 0.5, 0.385], ["Ga", 0.1667, 0.8333, 0.385], ["Ga", 0.0, 0.0, 0.385], ["Ga", 0.1667, 0.3333, 0.385], ["Ga", 0.3333, 0.6667, 0.385], ["Ga", 0.3333, 0.1667, 0.385], ["Ga", 0.5, 0.5, 0.385], ["Ga", 0.6667, 0.8333, 0.385], ["Ga", 0.5, 0.0, 0.385], ["Ga", 0.6667, 0.3333, 0.385], ["Ga", 0.8333, 0.6667, 0.385], ["Ga", 0.8333, 0.1667, 0.385], ["N", 0.1667, 0.6667, 0.371], ["N", 0.3333, 1.0, 0.371], ["N", 0.1667, 0.1667, 0.371], ["N", 0.3333, 0.5, 0.371], ["N", 0.5, 0.8333, 0.371], ["N", 0.5, 0.3333, 0.371], ["N", 0.6667, 0.6667, 0.371], ["N", 0.8333, 1.0, 0.371], ["N", 0.6667, 0.1667, 0.371], ["N", 0.8333, 0.5, 0.371], ["N", 0.0, 0.8333, 0.371], ["N", 1.0, 0.3333, 0.371], ["H", 0.3333, 1.0, 0.3488], ["H", 0.1667, 0.1667, 0.3488], ["H", 0.3333, 0.5, 0.3488], ["H", 0.5, 0.8333, 0.3488], ["H", 0.6667, 0.6667, 0.3488], ["H", 0.6667, 0.1667, 0.3488], ["H", 0.8333, 0.5, 0.3488], ["H", 0.0, 0.8333, 0.3488], ["H", 1.0, 0.3333, 0.3488], ["Ga", 0.0008, 0.4992, 0.0067], ["Ga", 0.1676, 0.8368, 0.9978], ["Ga", 0.0011, 0.0018, 0.0033], ["Ga", 0.1695, 0.3325, 0.0019], ["Ga", 0.3405, 0.6624, 0.9972], ["Ga", 0.3361, 0.1686, 0.0018], ["Ga", 0.5085, 0.4982, 0.9987], ["Ga", 0.6697, 0.8329, 0.9995], ["Ga", 0.5025, 0.0074, 0.9987], ["Ga", 0.6703, 0.334, 0.0048], ["Ga", 0.8364, 0.6686, 0.998], ["Ga", 0.8311, 0.1659, 0.9992], ["N", 0.1733, 0.667, 0.0108], ["N", 0.333, 0.9989, 0.0136], ["N", 0.1675, 0.1674, 0.0154], ["N", 0.3401, 0.5006, 0.0134], ["N", 0.4992, 0.8345, 0.0114], ["N", 0.5033, 0.3349, 0.0156], ["N", 0.67, 0.6659, 0.0143], ["N", 0.8313, 0.0016, 0.0145], ["N", 0.6685, 0.1657, 0.0158], ["N", 0.8394, 0.5068, 0.0156], ["N", 0.0023, 0.8328, 0.0141], ["N", 0.9992, 0.3312, 0.0144], ["Ga", 0.1699, 0.669, 0.0563], ["Ga", 0.3337, 0.9999, 0.0561], ["Ga", 0.1669, 0.1666, 0.0574], ["Ga", 0.3355, 0.501, 0.0562], ["Ga", 0.5003, 0.834, 0.0554], ["Ga", 0.4998, 0.3343, 0.0574], ["Ga", 0.6671, 0.6662, 0.0562], ["Ga", 0.8321, 0.9999, 0.0567], ["Ga", 0.6668, 0.1655, 0.0573], ["Ga", 0.8332, 0.502, 0.0579], ["Ga", 1.0, 0.8323, 0.0564], ["Ga", 0.9991, 0.331, 0.0574], ["N", 0.0, 0.5, 0.0705], ["N", 0.1667, 0.8333, 0.0705], ["N", 0.0, 0.0, 0.0705], ["N", 0.1667, 0.3333, 0.0705], ["N", 0.3333, 0.6667, 0.0705], ["N", 0.3333, 0.1667, 0.0705], ["N", 0.5, 0.5, 0.0705], ["N", 0.6667, 0.8333, 0.0705], ["N", 0.5, 0.0, 0.0705], ["N", 0.6667, 0.3333, 0.0705], ["N", 0.8333, 0.6667, 0.0705], ["N", 0.8333, 0.1667, 0.0705], ["Ga", 0.0, 0.5, 0.1132], ["Ga", 0.1667, 0.8333, 0.1132], ["Ga", 0.0, 0.0, 0.1132], ["Ga", 0.1667, 0.3333, 0.1132], ["Ga", 0.3333, 0.6667, 0.1132], ["Ga", 0.3333, 0.1667, 0.1132], ["Ga", 0.5, 0.5, 0.1132], ["Ga", 0.6667, 0.8333, 0.1132], ["Ga", 0.5, 0.0, 0.1132], ["Ga", 0.6667, 0.3333, 0.1132], ["Ga", 0.8333, 0.6667, 0.1132], ["Ga", 0.8333, 0.1667, 0.1132], ["N", 0.1667, 0.6667, 0.1271], ["N", 0.3333, 1.0, 0.1271], ["N", 0.1667, 0.1667, 0.1271], ["N", 0.3333, 0.5, 0.1271], ["N", 0.5, 0.8333, 0.1271], ["N", 0.5, 0.3333, 0.1271], ["N", 0.6667, 0.6667, 0.1271], ["N", 0.8333, 1.0, 0.1271], ["N", 0.6667, 0.1667, 0.1271], ["N", 0.8333, 0.5, 0.1271], ["N", 0.0, 0.8333, 0.1271], ["N", 1.0, 0.3333, 0.1271], ["Ga", 0.1667, 0.6667, 0.1698], ["Ga", 0.3333, 1.0, 0.1698], ["Ga", 0.1667, 0.1667, 0.1698], ["Ga", 0.3333, 0.5, 0.1698], ["Ga", 0.5, 0.8333, 0.1698], ["Ga", 0.5, 0.3333, 0.1698], ["Ga", 0.6667, 0.6667, 0.1698], ["Ga", 0.8333, 1.0, 0.1698], ["Ga", 0.6667, 0.1667, 0.1698], ["Ga", 0.8333, 0.5, 0.1698], ["Ga", 0.0, 0.8333, 0.1698], ["Ga", 1.0, 0.3333, 0.1698], ["N", 0.0, 0.5, 0.1837], ["N", 0.1667, 0.8333, 0.1837], ["N", 0.0, 0.0, 0.1837], ["N", 0.1667, 0.3333, 0.1837], ["N", 0.3333, 0.6667, 0.1837], ["N", 0.3333, 0.1667, 0.1837], ["N", 0.5, 0.5, 0.1837], ["N", 0.6667, 0.8333, 0.1837], ["N", 0.5, 0.0, 0.1837], ["N", 0.6667, 0.3333, 0.1837], ["N", 0.8333, 0.6667, 0.1837], ["N", 0.8333, 0.1667, 0.1837], ["Ga", 0.0, 0.5, 0.2263], ["Ga", 0.1667, 0.8333, 0.2263], ["Ga", 0.0, 0.0, 0.2263], ["Ga", 0.1667, 0.3333, 0.2263], ["Ga", 0.3333, 0.6667, 0.2263], ["Ga", 0.3333, 0.1667, 0.2263], ["Ga", 0.5, 0.5, 0.2263], ["Ga", 0.6667, 0.8333, 0.2263], ["Ga", 0.5, 0.0, 0.2263], ["Ga", 0.6667, 0.3333, 0.2263], ["Ga", 0.8333, 0.6667, 0.2263], ["Ga", 0.8333, 0.1667, 0.2263], ["N", 0.1667, 0.6667, 0.2403], ["N", 0.3333, 1.0, 0.2403], ["N", 0.1667, 0.1667, 0.2403], ["N", 0.3333, 0.5, 0.2403], ["N", 0.5, 0.8333, 0.2403], ["N", 0.5, 0.3333, 0.2403], ["N", 0.6667, 0.6667, 0.2403], ["N", 0.8333, 1.0, 0.2403], ["N", 0.6667, 0.1667, 0.2403], ["N", 0.8333, 0.5, 0.2403], ["N", 0.0, 0.8333, 0.2403], ["N", 1.0, 0.3333, 0.2403], ["H", 0.3333, 1.0, 0.2625], ["H", 0.1667, 0.1667, 0.2625], ["H", 0.3333, 0.5, 0.2625], ["H", 0.5, 0.8333, 0.2625], ["H", 0.6667, 0.6667, 0.2625], ["H", 0.6667, 0.1667, 0.2625], ["H", 0.8333, 0.5, 0.2625], ["H", 0.0, 0.8333, 0.2625], ["H", 1.0, 0.3333, 0.2625], ["Si", 0.593, 0.0862, 0.869], ["Ta", 0.5518, 0.2087, 0.7333], ["O", 0.3723, 0.6334, 0.9537], ["Ta", 0.9968, 0.7166, 0.7441], ["O", 0.1267, 0.1811, 0.7105], ["O", 0.1245, 0.1227, 0.8801], ["O", 0.8262, 0.8347, 0.695], ["N", 0.669, 0.8028, 0.9589], ["O", 0.5477, 0.7409, 0.6938], ["O", 0.5433, 0.684, 0.9091], ["O", 0.7379, 0.0125, 0.7047], ["N", 0.0603, 0.4267, 0.7599], ["O", 0.5061, 0.4284, 0.861], ["O", 0.5156, 0.5849, 0.6469], ["O", 0.0004, 0.5149, 0.8082], ["O", 0.1509, 0.5726, 0.708], ["Si", 0.1268, 0.8168, 0.9248], ["O", 0.0258, 0.9847, 0.6507], ["O", 0.5647, 0.6532, 0.7762], ["O", 0.6418, 0.0968, 0.9028], ["Si", 0.5326, 0.6595, 0.9444], ["O", 0.4878, 0.1341, 0.8099], ["O", 0.0601, 0.6536, 0.9155], ["O", 0.2463, 0.8696, 0.8217], ["Ta", 0.7278, 0.4956, 0.9332], ["O", 0.7636, 0.7694, 0.8613], ["O", 0.0618, 0.9213, 0.7392], ["O", 0.068, 0.8558, 0.8606], ["O", 0.7211, 0.9323, 0.8057], ["N", 0.1846, 0.6417, 0.863], ["Ta", 0.2391, 0.8378, 0.8625], ["O", 0.9164, 0.5246, 0.7315], ["Ta", 0.9878, 0.4838, 0.893], ["O", 0.0097, 0.4917, 0.6539], ["Si", 0.0148, 0.4553, 0.7254], ["N", 0.8181, 0.3997, 0.916], ["N", 0.0789, 0.3956, 0.9078], ["O", 0.616, 0.389, 0.7514], ["O", 0.0108, 0.8615, 0.915], ["N", 0.8012, 0.2105, 0.6522], ["Si", 0.6377, 0.1909, 0.6606], ["O", 0.7054, 0.3605, 0.9662], ["O", 0.1392, 0.2381, 0.7745], ["O", 0.7124, 0.0847, 0.8481], ["O", 0.5846, 0.2278, 0.8634], ["Ta", 0.355, 0.9835, 0.7903], ["N", 0.8374, 0.6691, 0.9563], ["Si", 0.9988, 0.2609, 0.7734], ["O", 0.633, 0.3232, 0.6471], ["Ta", 0.2809, 0.5578, 0.8433], ["O", 0.8123, 0.1801, 0.9594], ["N", 0.4546, 0.3654, 0.7967], ["O", 0.442, 0.0381, 0.752], ["O", 0.545, 0.3038, 0.9244], ["Ta", 0.5929, 0.6295, 0.8733], ["O", 0.9751, 0.997, 0.9638], ["O", 0.3367, 0.205, 0.9638], ["Ta", 0.1793, 0.1099, 0.745], ["Ta", 0.2247, 0.2849, 0.6774], ["Ta", 0.9646, 0.9407, 0.8737], ["O", 0.2568, 0.9015, 0.9028], ["O", 0.3139, 0.2255, 0.652], ["Ta", 0.6796, 0.1996, 0.9382], ["O", 0.3291, 0.6657, 0.6559], ["O", 0.9152, 0.3854, 0.8565], ["N", 0.1364, 0.7192, 0.7673], ["N", 0.9097, 0.2301, 0.8065], ["N", 0.0943, 0.3024, 0.6537], ["N", 0.5206, 0.4977, 0.9554], ["O", 0.8466, 0.9407, 0.9052], ["O", 0.926, 0.0339, 0.8421], ["O", 0.7083, 0.8929, 0.6513], ["Ta", 0.9588, 0.818, 0.6711], ["O", 0.3331, 0.1942, 0.8429], ["Si", 0.4235, 0.3218, 0.9403], ["O", 0.332, 0.8594, 0.6985], ["O", 0.9092, 0.1399, 0.7495], ["Si", 0.8874, 0.3653, 0.8217], ["Si", 0.4384, 0.6182, 0.6722], ["O", 0.5176, 0.0387, 0.6497], ["Ta", 0.2395, 0.4445, 0.9286], ["N", 0.2388, 0.0757, 0.7841], ["Si", 0.8186, 0.1568, 0.7229], ["Ta", 0.201, 0.7207, 0.6801], ["Ta", 0.8554, 0.8547, 0.9405], ["Si", 0.9574, 0.3303, 0.6661], ["O", 0.5918, 0.2006, 0.6946], ["N", 0.2149, 0.3519, 0.8364], ["O", 0.4432, 0.9477, 0.8626], ["Ta", 0.6438, 0.5337, 0.7791], ["O", 0.1354, 0.8083, 0.6506], ["O", 0.2613, 0.5919, 0.8012], ["N", 0.9351, 0.3084, 0.7039], ["O", 0.0411, 0.748, 0.7003], ["O", 0.7003, 0.579, 0.9002], ["O", 0.1689, 0.8407, 0.9584], ["Si", 0.1224, 0.5729, 0.7832], ["Ta", 0.2861, 0.3004, 0.8715], ["O", 0.8279, 0.6663, 0.7654], ["O", 0.5287, 0.069, 0.9607], ["Ta", 0.2726, 0.2449, 0.8067], ["O", 0.3557, 0.189, 0.7286], ["N", 0.4874, 0.6843, 0.8396], ["Ta", 0.5428, 0.7768, 0.8021], ["N", 0.3095, 0.3245, 0.9159], ["O", 0.8383, 0.6753, 0.6484], ["O", 0.1603, 0.3598, 0.9632], ["O", 0.6871, 0.5316, 0.8179], ["O", 0.7321, 0.3359, 0.815], ["Si", 0.7032, 0.8727, 0.6857], ["O", 0.3341, 0.5047, 0.8808], ["Ta", 0.5632, 0.3219, 0.8305], ["O", 0.716, 0.1953, 0.7415], ["O", 0.4488, 0.8628, 0.79], ["O", 0.3446, 0.4719, 0.6902], ["Si", 0.8196, 0.072, 0.8259]]}, "structure_after_r2scan": {"lattice_angstrom": [[9.567, 5.524, 0.0], [-9.567, 5.524, 0.0], [0.0, 0.0, 45.897]], "sites_fractional": [["Ga", 0.9964, 0.4977, 0.6129], ["Ga", 0.163, 0.8332, 0.6107], ["Ga", 0.9993, 0.9998, 0.6113], ["Ga", 0.1522, 0.327, 0.612], ["Ga", 0.3316, 0.6638, 0.6121], ["Ga", 0.3317, 0.1746, 0.6127], ["Ga", 0.499, 0.5059, 0.6103], ["Ga", 0.6694, 0.8369, 0.6129], ["Ga", 0.4981, 0.0019, 0.6106], ["Ga", 0.662, 0.3341, 0.6088], ["Ga", 0.8301, 0.6655, 0.6081], ["Ga", 0.823, 0.1668, 0.6119], ["N", 0.1657, 0.6654, 0.5985], ["N", 0.329, 0.0038, 0.5987], ["N", 0.1631, 0.1672, 0.5975], ["N", 0.3239, 0.4952, 0.5982], ["N", 0.4978, 0.8312, 0.5987], ["N", 0.4953, 0.3382, 0.5968], ["N", 0.6667, 0.6715, 0.5963], ["N", 0.8344, 0.0043, 0.5979], ["N", 0.6611, 0.166, 0.5949], ["N", 0.8337, 0.4999, 0.5971], ["N", 0.9986, 0.8336, 0.5962], ["N", 0.9926, 0.3327, 0.5968], ["Ga", 0.1664, 0.6658, 0.5554], ["Ga", 0.333, 0.0013, 0.5554], ["Ga", 0.1663, 0.1669, 0.5551], ["Ga", 0.3313, 0.4989, 0.5553], ["Ga", 0.5002, 0.833, 0.5555], ["Ga", 0.4988, 0.3337, 0.5546], ["Ga", 0.6667, 0.6679, 0.5544], ["Ga", 0.8338, 0.0011, 0.5554], ["Ga", 0.6667, 0.1664, 0.5539], ["Ga", 0.8342, 0.4996, 0.5546], ["Ga", 0.0002, 0.8341, 0.5543], ["Ga", 0.9988, 0.3331, 0.555], ["N", 0.0, 0.5, 0.5408], ["N", 0.1667, 0.8333, 0.5408], ["N", 0.0, 0.0, 0.5408], ["N", 0.1667, 0.3333, 0.5408], ["N", 0.3333, 0.6667, 0.5408], ["N", 0.3333, 0.1667, 0.5408], ["N", 0.5, 0.5, 0.5408], ["N", 0.6667, 0.8333, 0.5408], ["N", 0.5, 0.0, 0.5408], ["N", 0.6667, 0.3333, 0.5408], ["N", 0.8333, 0.6667, 0.5408], ["N", 0.8333, 0.1667, 0.5408], ["Ga", 0.0, 0.5, 0.4981], ["Ga", 0.1667, 0.8333, 0.4981], ["Ga", 0.0, 0.0, 0.4981], ["Ga", 0.1667, 0.3333, 0.4981], ["Ga", 0.3333, 0.6667, 0.4981], ["Ga", 0.3333, 0.1667, 0.4981], ["Ga", 0.5, 0.5, 0.4981], ["Ga", 0.6667, 0.8333, 0.4981], ["Ga", 0.5, 0.0, 0.4981], ["Ga", 0.6667, 0.3333, 0.4981], ["Ga", 0.8333, 0.6667, 0.4981], ["Ga", 0.8333, 0.1667, 0.4981], ["N", 0.1667, 0.6667, 0.4842], ["N", 0.3333, 1.0, 0.4842], ["N", 0.1667, 0.1667, 0.4842], ["N", 0.3333, 0.5, 0.4842], ["N", 0.5, 0.8333, 0.4842], ["N", 0.5, 0.3333, 0.4842], ["N", 0.6667, 0.6667, 0.4842], ["N", 0.8333, 1.0, 0.4842], ["N", 0.6667, 0.1667, 0.4842], ["N", 0.8333, 0.5, 0.4842], ["N", 0.0, 0.8333, 0.4842], ["N", 1.0, 0.3333, 0.4842], ["Ga", 0.1667, 0.6667, 0.4416], ["Ga", 0.3333, 1.0, 0.4416], ["Ga", 0.1667, 0.1667, 0.4416], ["Ga", 0.3333, 0.5, 0.4416], ["Ga", 0.5, 0.8333, 0.4416], ["Ga", 0.5, 0.3333, 0.4416], ["Ga", 0.6667, 0.6667, 0.4416], ["Ga", 0.8333, 1.0, 0.4416], ["Ga", 0.6667, 0.1667, 0.4416], ["Ga", 0.8333, 0.5, 0.4416], ["Ga", 0.0, 0.8333, 0.4416], ["Ga", 1.0, 0.3333, 0.4416], ["N", 0.0, 0.5, 0.4276], ["N", 0.1667, 0.8333, 0.4276], ["N", 0.0, 0.0, 0.4276], ["N", 0.1667, 0.3333, 0.4276], ["N", 0.3333, 0.6667, 0.4276], ["N", 0.3333, 0.1667, 0.4276], ["N", 0.5, 0.5, 0.4276], ["N", 0.6667, 0.8333, 0.4276], ["N", 0.5, 0.0, 0.4276], ["N", 0.6667, 0.3333, 0.4276], ["N", 0.8333, 0.6667, 0.4276], ["N", 0.8333, 0.1667, 0.4276], ["Ga", 0.0, 0.5, 0.385], ["Ga", 0.1667, 0.8333, 0.385], ["Ga", 0.0, 0.0, 0.385], ["Ga", 0.1667, 0.3333, 0.385], ["Ga", 0.3333, 0.6667, 0.385], ["Ga", 0.3333, 0.1667, 0.385], ["Ga", 0.5, 0.5, 0.385], ["Ga", 0.6667, 0.8333, 0.385], ["Ga", 0.5, 0.0, 0.385], ["Ga", 0.6667, 0.3333, 0.385], ["Ga", 0.8333, 0.6667, 0.385], ["Ga", 0.8333, 0.1667, 0.385], ["N", 0.1667, 0.6667, 0.371], ["N", 0.3333, 1.0, 0.371], ["N", 0.1667, 0.1667, 0.371], ["N", 0.3333, 0.5, 0.371], ["N", 0.5, 0.8333, 0.371], ["N", 0.5, 0.3333, 0.371], ["N", 0.6667, 0.6667, 0.371], ["N", 0.8333, 1.0, 0.371], ["N", 0.6667, 0.1667, 0.371], ["N", 0.8333, 0.5, 0.371], ["N", 0.0, 0.8333, 0.371], ["N", 1.0, 0.3333, 0.371], ["H", 0.3333, 1.0, 0.3488], ["H", 0.1667, 0.1667, 0.3488], ["H", 0.3333, 0.5, 0.3488], ["H", 0.5, 0.8333, 0.3488], ["H", 0.6667, 0.6667, 0.3488], ["H", 0.6667, 0.1667, 0.3488], ["H", 0.8333, 0.5, 0.3488], ["H", 0.0, 0.8333, 0.3488], ["H", 1.0, 0.3333, 0.3488], ["Ga", 0.0016, 0.4983, 0.0061], ["Ga", 0.1685, 0.8341, 0.9975], ["Ga", 0.0023, 0.9998, 0.0027], ["Ga", 0.1709, 0.3322, 0.0011], ["Ga", 0.3424, 0.6612, 0.9967], ["Ga", 0.3367, 0.1666, 0.0017], ["Ga", 0.5084, 0.4958, 0.9988], ["Ga", 0.6714, 0.831, 0.999], ["Ga", 0.5031, 0.0052, 0.9986], ["Ga", 0.6715, 0.3321, 0.0044], ["Ga", 0.8366, 0.6658, 0.9981], ["Ga", 0.8321, 0.164, 0.9991], ["N", 0.1746, 0.6654, 0.0111], ["N", 0.3337, 0.997, 0.0135], ["N", 0.1684, 0.1666, 0.0149], ["N", 0.3407, 0.4994, 0.0135], ["N", 0.5012, 0.8332, 0.0113], ["N", 0.5046, 0.333, 0.0155], ["N", 0.6702, 0.6638, 0.0143], ["N", 0.8331, 0.9998, 0.0142], ["N", 0.6696, 0.1641, 0.0156], ["N", 0.8397, 0.5046, 0.0157], ["N", 0.0036, 0.8313, 0.0139], ["N", 0.0006, 0.3303, 0.0139], ["Ga", 0.1701, 0.6688, 0.056], ["Ga", 0.3336, 0.9995, 0.056], ["Ga", 0.1669, 0.1666, 0.0571], ["Ga", 0.3354, 0.5008, 0.0561], ["Ga", 0.5004, 0.8336, 0.0551], ["Ga", 0.5001, 0.3342, 0.0573], ["Ga", 0.6671, 0.666, 0.0561], ["Ga", 0.8323, 0.9996, 0.0565], ["Ga", 0.6668, 0.1653, 0.0572], ["Ga", 0.8333, 0.5019, 0.0578], ["Ga", 0.0001, 0.8321, 0.0562], ["Ga", 0.9993, 0.331, 0.057], ["N", 0.0, 0.5, 0.0705], ["N", 0.1667, 0.8333, 0.0705], ["N", 0.0, 0.0, 0.0705], ["N", 0.1667, 0.3333, 0.0705], ["N", 0.3333, 0.6667, 0.0705], ["N", 0.3333, 0.1667, 0.0705], ["N", 0.5, 0.5, 0.0705], ["N", 0.6667, 0.8333, 0.0705], ["N", 0.5, 0.0, 0.0705], ["N", 0.6667, 0.3333, 0.0705], ["N", 0.8333, 0.6667, 0.0705], ["N", 0.8333, 0.1667, 0.0705], ["Ga", 0.0, 0.5, 0.1132], ["Ga", 0.1667, 0.8333, 0.1132], ["Ga", 0.0, 0.0, 0.1132], ["Ga", 0.1667, 0.3333, 0.1132], ["Ga", 0.3333, 0.6667, 0.1132], ["Ga", 0.3333, 0.1667, 0.1132], ["Ga", 0.5, 0.5, 0.1132], ["Ga", 0.6667, 0.8333, 0.1132], ["Ga", 0.5, 0.0, 0.1132], ["Ga", 0.6667, 0.3333, 0.1132], ["Ga", 0.8333, 0.6667, 0.1132], ["Ga", 0.8333, 0.1667, 0.1132], ["N", 0.1667, 0.6667, 0.1271], ["N", 0.3333, 1.0, 0.1271], ["N", 0.1667, 0.1667, 0.1271], ["N", 0.3333, 0.5, 0.1271], ["N", 0.5, 0.8333, 0.1271], ["N", 0.5, 0.3333, 0.1271], ["N", 0.6667, 0.6667, 0.1271], ["N", 0.8333, 1.0, 0.1271], ["N", 0.6667, 0.1667, 0.1271], ["N", 0.8333, 0.5, 0.1271], ["N", 0.0, 0.8333, 0.1271], ["N", 1.0, 0.3333, 0.1271], ["Ga", 0.1667, 0.6667, 0.1698], ["Ga", 0.3333, 1.0, 0.1698], ["Ga", 0.1667, 0.1667, 0.1698], ["Ga", 0.3333, 0.5, 0.1698], ["Ga", 0.5, 0.8333, 0.1698], ["Ga", 0.5, 0.3333, 0.1698], ["Ga", 0.6667, 0.6667, 0.1698], ["Ga", 0.8333, 1.0, 0.1698], ["Ga", 0.6667, 0.1667, 0.1698], ["Ga", 0.8333, 0.5, 0.1698], ["Ga", 0.0, 0.8333, 0.1698], ["Ga", 1.0, 0.3333, 0.1698], ["N", 0.0, 0.5, 0.1837], ["N", 0.1667, 0.8333, 0.1837], ["N", 0.0, 0.0, 0.1837], ["N", 0.1667, 0.3333, 0.1837], ["N", 0.3333, 0.6667, 0.1837], ["N", 0.3333, 0.1667, 0.1837], ["N", 0.5, 0.5, 0.1837], ["N", 0.6667, 0.8333, 0.1837], ["N", 0.5, 0.0, 0.1837], ["N", 0.6667, 0.3333, 0.1837], ["N", 0.8333, 0.6667, 0.1837], ["N", 0.8333, 0.1667, 0.1837], ["Ga", 0.0, 0.5, 0.2263], ["Ga", 0.1667, 0.8333, 0.2263], ["Ga", 0.0, 0.0, 0.2263], ["Ga", 0.1667, 0.3333, 0.2263], ["Ga", 0.3333, 0.6667, 0.2263], ["Ga", 0.3333, 0.1667, 0.2263], ["Ga", 0.5, 0.5, 0.2263], ["Ga", 0.6667, 0.8333, 0.2263], ["Ga", 0.5, 0.0, 0.2263], ["Ga", 0.6667, 0.3333, 0.2263], ["Ga", 0.8333, 0.6667, 0.2263], ["Ga", 0.8333, 0.1667, 0.2263], ["N", 0.1667, 0.6667, 0.2403], ["N", 0.3333, 1.0, 0.2403], ["N", 0.1667, 0.1667, 0.2403], ["N", 0.3333, 0.5, 0.2403], ["N", 0.5, 0.8333, 0.2403], ["N", 0.5, 0.3333, 0.2403], ["N", 0.6667, 0.6667, 0.2403], ["N", 0.8333, 1.0, 0.2403], ["N", 0.6667, 0.1667, 0.2403], ["N", 0.8333, 0.5, 0.2403], ["N", 0.0, 0.8333, 0.2403], ["N", 1.0, 0.3333, 0.2403], ["H", 0.3333, 1.0, 0.2625], ["H", 0.1667, 0.1667, 0.2625], ["H", 0.3333, 0.5, 0.2625], ["H", 0.5, 0.8333, 0.2625], ["H", 0.6667, 0.6667, 0.2625], ["H", 0.6667, 0.1667, 0.2625], ["H", 0.8333, 0.5, 0.2625], ["H", 0.0, 0.8333, 0.2625], ["H", 1.0, 0.3333, 0.2625], ["Si", 0.5979, 0.0708, 0.869], ["Ta", 0.5548, 0.191, 0.7333], ["O", 0.3783, 0.6332, 0.9543], ["Ta", 0.9967, 0.7006, 0.7439], ["O", 0.1291, 0.1688, 0.7105], ["O", 0.128, 0.1074, 0.88], ["O", 0.8258, 0.8205, 0.6952], ["N", 0.6745, 0.7982, 0.9586], ["O", 0.5487, 0.7297, 0.6938], ["O", 0.5407, 0.6708, 0.9093], ["O", 0.7419, 0.0009, 0.7043], ["N", 0.063, 0.4115, 0.7599], ["O", 0.5142, 0.4165, 0.8602], ["O", 0.5154, 0.5722, 0.6472], ["O", 0.9975, 0.4983, 0.8077], ["O", 0.1525, 0.5592, 0.7078], ["Si", 0.1314, 0.8053, 0.9245], ["O", 0.0263, 0.9754, 0.6509], ["O", 0.5672, 0.6375, 0.7755], ["O", 0.6466, 0.0843, 0.903], ["Si", 0.5366, 0.655, 0.9446], ["O", 0.4881, 0.1179, 0.8093], ["O", 0.0647, 0.6411, 0.9156], ["O", 0.2499, 0.8513, 0.8216], ["Ta", 0.7383, 0.4871, 0.9329], ["O", 0.7631, 0.7496, 0.8607], ["O", 0.0679, 0.9073, 0.7373], ["O", 0.0707, 0.8395, 0.8603], ["O", 0.7285, 0.9205, 0.8052], ["N", 0.188, 0.6266, 0.8633], ["Ta", 0.2439, 0.8235, 0.8623], ["O", 0.9182, 0.5097, 0.7317], ["Ta", 0.998, 0.4727, 0.8923], ["O", 0.0121, 0.4838, 0.654], ["Si", 0.018, 0.442, 0.7255], ["N", 0.8252, 0.3899, 0.9155], ["N", 0.0907, 0.3852, 0.9066], ["O", 0.6195, 0.372, 0.7506], ["O", 0.0138, 0.8483, 0.9147], ["N", 0.8037, 0.2038, 0.6518], ["Si", 0.6405, 0.1829, 0.6605], ["O", 0.714, 0.354, 0.9661], ["O", 0.1429, 0.2215, 0.7747], ["O", 0.7193, 0.0697, 0.8486], ["O", 0.586, 0.21, 0.8633], ["Ta", 0.3571, 0.9649, 0.7897], ["N", 0.8425, 0.6622, 0.9566], ["Si", 0.004, 0.2462, 0.7733], ["O", 0.6334, 0.3147, 0.6474], ["Ta", 0.2845, 0.5428, 0.8426], ["O", 0.8151, 0.1711, 0.9591], ["N", 0.456, 0.3482, 0.7962], ["O", 0.4418, 0.018, 0.7516], ["O", 0.5533, 0.2972, 0.9251], ["Ta", 0.5911, 0.6139, 0.8732], ["O", 0.9795, 0.9894, 0.9632], ["O", 0.344, 0.1971, 0.9635], ["Ta", 0.1832, 0.0947, 0.7442], ["Ta", 0.2246, 0.2749, 0.6775], ["Ta", 0.9678, 0.9246, 0.8734], ["O", 0.2613, 0.8897, 0.9025], ["O", 0.3147, 0.2189, 0.6518], ["Ta", 0.6819, 0.1891, 0.9378], ["O", 0.3304, 0.6558, 0.6557], ["O", 0.9226, 0.3703, 0.8566], ["N", 0.1364, 0.7028, 0.767], ["N", 0.9163, 0.2155, 0.8066], ["N", 0.0966, 0.2952, 0.6534], ["N", 0.52, 0.4915, 0.9558], ["O", 0.8468, 0.9238, 0.9043], ["O", 0.9318, 0.0169, 0.8414], ["O", 0.7101, 0.8812, 0.6512], ["Ta", 0.9623, 0.8091, 0.6715], ["O", 0.3381, 0.1788, 0.843], ["Si", 0.4306, 0.3163, 0.9405], ["O", 0.3336, 0.8465, 0.6984], ["O", 0.9139, 0.126, 0.7493], ["Si", 0.8914, 0.3483, 0.8218], ["Si", 0.4386, 0.6075, 0.6722], ["O", 0.5201, 0.0315, 0.6493], ["Ta", 0.2534, 0.4418, 0.9275], ["N", 0.24, 0.0568, 0.7835], ["Si", 0.8223, 0.1433, 0.723], ["Ta", 0.2006, 0.7084, 0.6803], ["Ta", 0.8603, 0.8454, 0.9403], ["Si", 0.9596, 0.3217, 0.6661], ["O", 0.599, 0.1905, 0.6948], ["N", 0.2216, 0.3369, 0.8363], ["O", 0.449, 0.931, 0.8626], ["Ta", 0.6443, 0.5156, 0.7781], ["O", 0.1382, 0.8005, 0.6508], ["O", 0.2582, 0.5735, 0.8015], ["N", 0.9368, 0.2955, 0.7039], ["O", 0.0388, 0.7289, 0.6999], ["O", 0.7009, 0.5684, 0.9012], ["O", 0.173, 0.8312, 0.9583], ["Si", 0.121, 0.5569, 0.7833], ["Ta", 0.2901, 0.2841, 0.8712], ["O", 0.8284, 0.6519, 0.7648], ["O", 0.5307, 0.0604, 0.9604], ["Ta", 0.2749, 0.225, 0.8065], ["O", 0.3583, 0.1706, 0.7275], ["N", 0.4903, 0.6676, 0.8386], ["Ta", 0.551, 0.7637, 0.8014], ["N", 0.3194, 0.3173, 0.9154], ["O", 0.8417, 0.6698, 0.6483], ["O", 0.1717, 0.3592, 0.9622], ["O", 0.693, 0.5095, 0.8161], ["O", 0.7335, 0.3112, 0.8157], ["Si", 0.705, 0.8601, 0.6856], ["O", 0.3429, 0.493, 0.8799], ["Ta", 0.5677, 0.3046, 0.8301], ["O", 0.717, 0.1762, 0.742], ["O", 0.4513, 0.8441, 0.7898], ["O", 0.3441, 0.4616, 0.6903], ["Si", 0.8256, 0.0578, 0.8259]]}, "definitions": "The barrier for holes is the channel's valence edge less the insulator's, and that for electrons is the insulator's conduction edge less the channel's. By our own rule, the glass's valence edge passes over one filled level for every 20 anions, which in oxides usually puts it 0.2 to 0.7 eV under the highest, and with nitrogen can put it further. Its conduction edge passes over up to as many empty levels that are spread over fewer than ten atoms.", "notes_on_the_results": {"known_limit": "Against 12 measured cases on GaN and SiC, ten of this method's conduction edges were within about 0.8 eV, as often high as low. MgO's was about 3 eV too low, and that of an oxide of Al and Ti 1.5 eV too high. So a change in the barrier for electrons between insulators was no better than predicting none. "}, "run_times": ["r²SCAN and HSE06 on the channel's crystal (4 atoms): 11 s on 16 vCPUs (Intel Xeon).", "melt, quench and vibrations of the glass with PET-MAD, 6 runs (108 atoms): 2,332 to 2,418 s each on 4 vCPUs (AMD EPYC).", "r²SCAN relaxation of the glass in the DFT code, 6 runs (108 atoms): 131 to 541 s each on 16 vCPUs (AMD EPYC).", "levels of the glass in the DFT code, once with HSE06 and twice with dielectric-dependent PBE0, 6 runs (108 atoms): 228 to 538 s each on 16 vCPUs (AMD EPYC, Intel Xeon).", "melt and quench of the insulator on the channel with PET-MAD, 10 runs (284 atoms): 704 to 1,969 s each on 16 vCPUs (AMD EPYC, Intel Xeon).", "r²SCAN relaxation of the stack in the DFT code, 10 runs (374 atoms): 364 to 1,286 s each on 16 vCPUs (AMD EPYC, Intel Xeon)."]}